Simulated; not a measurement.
{"formula": "Mg3Pd", "space_group": "Cmcm", "property": "optical response and colour of a metal", "method": {"name": "r²SCAN", "program": "dft", "known_error": "In our tests on 21 metals, its reflectance near 633 nm missed the measured one by 4 percentage points in the median, but by 19 to 28 in copper, TiN and AuAl₂, and in an earlier test by 38 in VN."}, "notes": ["The spectrum is that of independent particles, without local fields or spin–orbit coupling. The free electrons' damping isn't calculated, but taken as 0.1 eV. The transitions between bands are smeared by 0.1 eV, and their lifetimes, which would smooth peaks and dips, are left out.", "A reflectance is a flat surface's at normal incidence, and the colour is that of its mirror reflection in daylight. They and ε are means over polarisations. The film is free-standing and has that mean ε, and the sunlight is AM1.5G. The sphere is far smaller than the wavelength, and a value for a range is a mean over photon energy. The dip is the lowest clear local minimum from 390 to 750 nm, and its place is only rough.", "The lowest plasmon is taken as the first energy at which ε₁ rises through zero with an ε₂ under 2, or under 5 if that zero is sharp. The strongest peak of energy loss can lie far higher. Over 8 eV ε₁ often grazes zero, so the plasmon can be many eV wide, and another zero could have counted. Its energy hasn't been tested against measurement."], "caution": "The crystal's structure or ground state is in some doubt; see the notes after the results.", "structure": {"cell": {"a": 3.902, "b": 9.848, "c": 8.205}, "sites": [["Mg", "4c", 0, 0.0531, 0.25], ["Mg", "8f", 0, 0.3531, 0.0614], ["Pd", "4c", 0, 0.7503, 0.25]], "relaxed_in": "r²SCAN", "starting_structure": "a calculated one from the Alexandria database"}, "values": {"unscreened_plasma_energy_of_free_electrons_eV": 6.85, "least_unscreened_plasma_energy_over_polarisations_eV": 5.93, "polarisation_of_plasmon_and_onset": "along c", "lowest_plasmon_eV": 9.91, "interband_onset_eV": null, "reflectance_percent": {"450 nm": 80, "550 nm": 84, "633 nm": 82, "650 nm": 82}, "permittivity_at_633_nm": {"ε1": -22, "ε2": 14}, "dip_in_reflectance": {"wavelength_nm": 740, "reflectance_percent": 78}, "interband_ε2": {"0.5 eV": 74, "0.75 eV": 56, "1 eV": 31, "1.25 eV": 19, "1.5 eV": 20, "2 eV": 12, "3 eV": 3.5, "5 eV": 2.3}, "plasmonic_quality_−ε1/ε2_at_633_nm": 1.6, "colour_CIELAB": {"L*": 93, "a*": -2, "b*": 2, "C*": 3}, "sunlight_absorbed_by_an_opaque_piece_percent": 18, "daylight_through_a_10_nm_film_percent": 29, "width_of_hyperbolic_range_eV": 0.0, "absorption_of_a_small_sphere_in_water_um2_per_um3": {"400 to 700 nm": 16, "700 to 1350 nm": 2.7}, "mean_interband_ε2_from_800_to_2500_nm": 37}, "ground_state": {"method": "r²SCAN", "program": "dft", "energy_above_hull_meV_per_atom": 35, "magnetic_order": "none"}, "notes_on_the_results": {"notes": ["The free electrons' plasma energy is 6.85 eV (6.7 along a, 5.9 along b and 7.8 along c). The plasmon is given for light polarised along c, where the crystal conducts best. With the transitions between bands, the lowest plasmon lies at 9.91 eV, where that polarisation's ε₁ rises through zero and ε₂, with the free electrons' part, is 0.88.", "For light polarised along c, the ε₂ of the transitions between bands is already over 1 at 0.3 eV, the lowest energy that is looked at, so no onset is given. A clear window, in which it stays under 1 just above the plasmon, is looked for only where the plasmon lies under 5 eV.", "At 633 nm, by axis, ε is −21 + 16i along a, −22 + 20i along b and −22 + 5.6i along c. Depending on the polarisation, it reflects 79% along a, 77% along b and 91% along c, a contrast of 13 points by the unrounded values.", "The absorption of a small sphere of it in water has no strong, clear peak between 0.5 and 5 eV, but rises to 213 μm² per μm³ by 5 eV. The sphere's plasmon needs ε₁ near −3.5 and a small ε₂.", "The remaining notes are on the crystal's structure and ground state.", "Another structure of this formula, a measured one (COD 8102899) in space group P6_3cm, lies 32 meV per atom below the crystal."]}, "run_times": {"this_property": ["r²SCAN single point with independent-particle optics (8 atoms, 432 k-points, 216-point k-mesh for the optics, 107 bands, k·p interpolation between the k-points): 2.3 min on 4 vCPUs (Intel Xeon)."]}}